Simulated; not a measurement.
{"formula": "AgBi(CO3)2", "space_group": "C2/c", "property": "large polarons", "method": {"name": "r²SCAN, by Fröhlich's model and Feynman's solution of it, from the band masses, the Born charges and the vibrations at Γ", "program": "dft", "known_error": "In our tests on six simple semiconductors and halides, the electrons' coupling lay within 20% of the value that follows from measurements in five (listed by Devreese, arXiv:cond-mat/0004497) and was half of it in CuCl (whose measured phonon we took from memory), and holes, edges of d or f bands and compounds of Pb, Bi or Po weren't tested."}, "notes": ["Spin–orbit coupling is left out. Where an edge is made of the levels of Bi, other than s levels, it can change that carrier's mass severalfold, and the other values change with the mass.", "Masses are in electron masses, at the polar phonons' energy from each band edge, and α is the Fröhlich coupling. The model leaves out short-range forces, which can trap a carrier whatever its α.", "Here k is in the reciprocal vectors of the cell that is given.", "The remaining notes are on the crystal's structure and ground state.", "r²SCAN puts Cu's and Ag's filled d levels too high, so such a compound's gap is typically 0.8 to 1.5 eV too narrow, and can close.", "With spin–orbit coupling a gap in r²SCAN is usually too narrow, so it needn't be nearer the real one than the gap without."], "caution": "Some of these results are doubtful; see the notes after them.", "structure": {"cell": {"a": 10.017, "b": 8.238, "c": 7.559, "beta": 122.5}, "sites": [["Ag", "4e", 0, 0.0605, 0.25], ["Bi", "4e", 0, 0.5843, 0.25], ["C", "8f", 0.2393, 0.3708, 0.289], ["O", "8f", 0.0929, 0.3746, 0.1272], ["O", "8f", 0.1514, 0.1951, 0.7188], ["O", "8f", 0.239, 0.0546, 0.5467]], "relaxed_in": "r²SCAN", "starting_structure": "a calculated one from the Alexandria database"}, "values": {"electron_frohlich_coupling": 4.94, "electron_polaron_binding_meV": 211, "electron_polaron_mass_m_e": null, "hole_frohlich_coupling": 7.98, "hole_polaron_binding_meV": null, "hole_polaron_mass_m_e": null, "mean_longitudinal_polar_phonon_meV": 41}, "ground_state": {"method": "r²SCAN", "program": "dft", "energy_above_hull_meV_per_atom": 34, "magnetic_order": "none"}, "notes_on_the_results": {"notes": ["ε∞ is 3.62 and ε₀ is 16.4, and 1/ε∞ − 1/ε₀, as a mean over directions, is 0.215. The longitudinal polar modes that screen most lie between 18 and 189 meV. One mean stands for them only roughly.", "Electrons, at a point near k = (0.56, 0, −0.07): the conductivity mass is 1.0, and α uses ⟨√m⟩² = 1.3. Summed over the polar modes, α is 4.94, and with a mean phonon of 40 meV the length √(ħ/2mω) is 8.7 Å. The polaron is bound by 211 meV, and its mass is 6.6. With the band's anisotropy, the coupling is taken to add to the polaron's mass as α = 5.91 would in a round band. By direction and band, the masses run from about 0.57 to 6.8 or more, so one mass stands for them only roughly. The polaron's mass counts as no value, since at so strong a coupling it rises steeply with any error in α, and the carrier may trap itself.", "Holes, at a point near k = (0.39, 0, −0.58): the conductivity mass is 2.5, and α uses ⟨√m⟩² = 3.4. Summed over the polar modes, α is 7.98, and with a mean phonon of 40 meV the length √(ħ/2mω) is 5.3 Å. The polaron is bound by 389 meV, and its mass is 310. With the band's anisotropy, the coupling is taken to add to the polaron's mass as α = 10.22 would in a round band. By direction and band, the masses run from about 1.1 to 9.7 or more, so one mass stands for them only roughly. The polaron's binding and mass count as no value, since so strongly coupled a carrier may well trap itself and hop, which a large polaron's model doesn't describe. Another valley at Γ, 0.07 eV further from the gap, is left out."]}, "run_times": {"this_property": ["r²SCAN DFPT Γ-point phonons, permittivity and Born charges with their ground state (20 atoms, 36 k-points, further k-points of its own for the field's response): 44 s on 16 vCPUs (AMD EPYC).", "r²SCAN single point with band energies, 2 runs (20 atoms, 36 k-points): 18 s (bands at 196 k-points) and 19 s (bands at 197 k-points) on 16 vCPUs (AMD EPYC).", "r²SCAN single point with band energies, 4 runs (20 atoms, 36 k-points): from 11 s (bands at 1 k-point) to 14 s (bands at 5 k-points) on 4 vCPUs (AMD EPYC), summing to 49 s.", "Together these used 25 vCPU-minutes."]}}